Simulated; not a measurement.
{"formula": "CaFeNiAs2", "space_group": "I-4m2", "property": "core-level shift in X-ray photoemission", "of": {"line": "Fe 2p", "reference": "LaFePO, in space group 129"}, "method": {"name": "r²SCAN without spin–orbit coupling, with a core electron lifted to the Fermi level on one atom in a supercell of 60 atoms, and the valence electrons relaxed (ΔSCF). Our own script subtracts the reference crystal's result", "program": "VASP 6.6.1", "known_error": "Our only tests on magnets were ten lines of Fe, Co, Ni, NiO, Co₃Sn₂S₂, CuBi₂O₄ and VN (to which r²SCAN gives moments), of which divalent Cu's lay 1.5 eV below the measured one, and the others from 0.7 below to 0.4 above, while in ionic oxides without moments most lines were about 1 eV too high."}, "notes": ["A positive shift is a higher binding energy than the reference's. The initial-state part is from the level's depth in the ground state, and the screening part is positive where the hole is screened less well than in the reference. Satellites, vibrations and surfaces are left out.", "The level's depth is from the crystal's own cell, and the screening part from two runs of the supercell with the same settings, with the hole and without. There the hole's atom is a species of its own, and the others may have softer PAW files.", "The reference was calculated at its structure as relaxed in r²SCAN.", "The remaining notes are on the crystal's structure and ground state.", "r²SCAN puts the magnetic metals Cr, Fe and Co too low in energy beside many of their compounds, so one that has been made can seem unstable, most of all where that element is among its competing phases.", "r²SCAN can give a metal moments that are too large, or that the real one lacks, and can choose the wrong order."], "caution": "Some of these results are doubtful; see the notes after them.", "values": {"binding_energy_from_the_fermi_level_eV": 707.1, "binding_energy_shift_eV": 0.3, "initial_state_part_eV": 0.35, "screening_part_eV": -0.05, "counted_from": "the Fermi level", "reference_counted_from": "the Fermi level"}, "structure": {"cell": {"a": 3.988, "c": 10.929}, "sites": [["Ca", "2a", 0, 0, 0], ["Fe", "2c", 0, 0.5, 0.25], ["Ni", "2d", 0, 0.5, 0.75], ["As", "4e", 0, 0, 0.3647]], "relaxed_in": "r²SCAN", "starting_structure": "a calculated one from the Open Quantum Materials Database"}, "ground_state": {"method": "r²SCAN", "program": "our DFT code", "energy_above_hull_meV_per_atom": 12, "magnetic_order": "antiferromagnetic"}, "notes_on_the_results": {"notes": ["The spins were started in the crystal's antiferromagnetic order. The reference, LaFePO, is calculated with no moments allowed, so any shift includes what the moments themselves do. The calculated moment on Fe, if it is real, would split the line into a multiplet. That is left out, since the level is averaged over both spins, so a spectrum's tallest peak may lie elsewhere. The hole changes its atom's valence moment from 2.6 to 1.5 μB. A real line then has satellites, and this is the energy of its best screened part."]}, "run_times": {"this_property": ["VASP, r²SCAN ground state with its core levels, 2 runs: 13 min (8 atoms, 648 k-points) and 16 min (10 atoms, 560 k-points, spin-polarised) on 16 vCPUs (AMD EPYC).", "VASP, r²SCAN ΔSCF core-level binding energy from a ground state and a core-hole run, 2 runs (3×3×3 k-mesh): 42 min (60 atoms, spin-polarised) and 51 min (64 atoms) on 16 vCPUs.", "Together these used 33 vCPU-hours.", "Its runs, timed or not, include those on its reference."]}}